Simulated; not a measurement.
{"formula": "Cu2O", "space_group": "I4_1/amd", "property": "dielectric response", "method": {"name": "r²SCAN perturbation theory, at 0 K", "program": "dft", "known_error": "In our tests against measurements, in r²SCAN, electronic permittivities over 5, in transition metals' compounds, were typically 16% too high (12 crystals), and static ones under 20 in those compounds were 13% off (10, mostly measured at room temperature)."}, "notes": ["In our tests on crystals that have gaps under 1.5 eV and no Pb or Bi, the electronic permittivity was up to 40% off.", "Our six compounds of Cu had electronic permittivities 15 to 38% too high.", "The indices and the reflectance, at normal incidence, hold well below the gap and above the vibrations, and the polarisability is by Clausius and Mossotti's relation. A single permittivity is a mean over directions, and the single index and the reflectance follow from the mean electronic permittivity. The principal indices are listed lowest first, and the birefringence is their spread.", "Tensors have x along a and y in the plane of a and b, and a Born tensor is that of the atom at its site's listed position, with a row for each direction of the field.", "The listed frequencies are harmonic, at Γ and transverse, with each degenerate set given once. Stability away from Γ wasn't calculated.", "The remaining notes are on the crystal's structure and ground state.", "r²SCAN binds monovalent Cu in oxides too weakly against divalent Cu and the metal, by about 0.1 eV for each Cu atom in our test against measurement. So it makes Cu₂O unstable against CuO and Cu, though the real one is stable.", "r²SCAN puts Cu's and Ag's filled d levels too high, so such a compound's gap is typically 0.8 to 1.5 eV too narrow, and can close."], "caution": "Some of these results are doubtful; see the notes after them.", "values": {"static_permittivity": 19.9, "electronic_permittivity": 14.1, "ionic_permittivity": 5.83, "refractive_index": 3.75, "principal_refractive_indices": [3.4, 3.914, 3.914], "birefringence": 0.514, "reflectance_below_the_gap": 0.335, "electronic_polarisability_Å3_per_formula_unit": 6.75, "static_permittivity_tensor": [[16.2, 0, 0], [0, 16.2, 0], [0, 0, 27.3]], "electronic_permittivity_tensor": [[15.3, 0, 0], [0, 15.3, 0], [0, 0, 11.6]], "born_charges_e": [{"site": "Cu", "mean": 0.95, "tensor": [[0.16, 0, 0], [0, 1.62, 0], [0, 0, 1.07]]}, {"site": "O", "mean": -1.9, "tensor": [[-1.78, 0, 0], [0, -1.78, 0], [0, 0, -2.14]]}], "infrared_active_frequencies_cm-1": [128, 170, 645], "permittivity_that_each_adds": [0.03, 5.26, 0.54], "other_optical_frequencies_cm-1": [53, 72, 106, 112, 142, 248, 645], "highest_polar_longitudinal_frequency_cm-1": 662}, "measured": ["Measured on Cu2O (Pn-3m): electronic permittivity 6.46.", "Measured on Cu2O (phase not stated): electronic permittivity 6.46 (at 5 K or lower).", "Measured on Cu2O (Pn-3m): highest zone-centre phonon 79 meV (Γ4- (Γ15-) mode).", "Measured on Cu2O (cuprite, Pn-3m): highest zone-centre phonon 605 cm⁻¹ (single crystal, infrared reflectance with Kramers-Kronig transformation).", "Measured on Cu2O (cuprite, Pn-3m): refractive index 2.848 (single crystal, at 589 nm).", "Measured on Cu2O (Pn-3m): refractive index 2.94 (at 632.8 nm).", "Measured on Cu2O (cuprite, Pn-3m): refractive index 2.849 (red light).", "Measured on Cu2O (cuprite, Pn-3m): static permittivity 7.1.", "Measured on Cu2O (Pn-3m): static permittivity 7.5 (at 100 Hz to 100 kHz).", "Measured on Cu2O (phase not stated): static permittivity 7.5 (at 5 K or lower)."], "structure": {"origin_choice": 2, "cell": {"a": 3.702, "c": 10.151}, "sites": [["Cu", "8e", 0, 0.25, 0.1538], ["O", "4a", 0, 0.75, 0.125]], "relaxed_in": "r²SCAN", "starting_structure": "a calculated one from the Open Quantum Materials Database"}, "ground_state": {"method": "r²SCAN", "program": "dft", "energy_above_hull_meV_per_atom": 126, "magnetic_order": "none"}, "notes_on_the_results": {"notes": ["The k-mesh may be coarse for the vibrations. It wasn't refined further, since a small error in their forces would change the static permittivity by under 4%.", "The least direct gap is only 0.64 eV in r²SCAN, whose gaps are usually too narrow, so the electronic permittivity and the figures that grow with it may be too large. In our tests r²SCAN's ε∞ was 7% above measurement in GaAs, but 29% in Cu₂O, whose band edge has d states.", "Of the 5.83 that the ions add to the mean permittivity, 5.26 comes from the vibration at 170 cm⁻¹ (kinetic energy 89% O and 11% Cu) and 0.54 from that at 645 cm⁻¹ (80% O and 20% Cu). The polar vibrations' mean frequency, weighted by what each adds and taken over inverse squares, is 178 cm⁻¹.", "The lowest optical vibration's kinetic energy is 100% Cu, and the highest one's 80% O and 20% Cu.", "The structure's symmetry forbids piezoelectricity.", "The remaining notes are on the crystal's structure and ground state.", "The crystal's relaxation began in space group P4_32_12 with 12 atoms in the primitive cell, and ended within 0.03 Å of the higher symmetry of space group I4_1/amd.", "Another structure of this formula, a measured one (COD 9007497) in space group Pn-3m, lies 100 meV per atom below the crystal."]}, "run_times": {"this_property": ["r²SCAN DFPT Γ-point phonons, permittivity and Born charges with their ground state (6 atoms, 576 k-points, 1,944-point k-mesh for the density and further k-points of its own for the field's response): 90 s on 16 vCPUs (Intel Xeon)."]}}